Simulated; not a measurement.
{"formula": "Cs2GeS4", "space_group": "C2/m", "property": "band gap under pressure", "method": {"name": "r²SCAN+rVV10, from cells of slightly less and more volume with the shape and atoms relaxed, at 0 K", "program": "dft", "known_error": "In our tests of r²SCAN on nine mostly stiff crystals without moments, the gap's dE/d ln V was on average 1.0 eV from the measured one and its dE/dP 7 meV per GPa, though a soft crystal's error per GPa can be many times that."}, "notes": ["The remaining notes are on the crystal's structure and ground state.", "The gap in r²SCAN+rVV10 is typically 20 to 30% too narrow, by our tests."], "caution": "The crystal's structure or ground state is in some doubt; see the notes after the results.", "values": {"gap_slope_with_pressure_meV_per_GPa": -91.5, "gap_slope_with_log_volume_eV": 1.66, "least_direct_gap_slope_with_log_volume_eV": 1.56, "hydrostatic_bulk_modulus_GPa": 18.1}, "structure": {"cell": {"a": 14.688, "b": 7.335, "c": 9.768, "beta": 122.42}, "sites": [["Cs", "4i", 0.0841, 0, 0.3493], ["Cs", "4i", 0.336, 0, 0.2122], ["Ge", "4i", 0.3427, 0, 0.7968], ["S", "4i", 0.1858, 0, 0.765], ["S", "4i", 0.3744, 0, 0.6067], ["S", "8j", 0.0795, 0.2559, 0.0306]], "relaxed_in": "r²SCAN+rVV10", "starting_structure": "a measured one from the Crystallography Open Database"}, "ground_state": {"method": "r²SCAN+rVV10", "program": "dft", "energy_above_hull_meV_per_atom": 0, "band_gap_eV": 2.71, "magnetic_order": "none"}, "notes_on_the_results": {"notes": ["With 2% less and more volume (steps of 0.02 in ln V), and the shape and atoms relaxed, the pressure changes by +0.38 and −0.34 GPa, which is a bulk modulus of 18.1 GPa. Each 1% of volume changes a by 0.31%, b by 0.39% and c by 0.38%, and the angles too.", "The r²SCAN+rVV10 gap changes by −34 meV when squeezed and by +32 meV when stretched, so dE/d ln V is 1.66 eV and dE/dP is −91.5 meV per GPa.", "The least direct gap changes by −32 meV when squeezed and by +30 meV when stretched, so its dE/d ln V is 1.56 eV and its dE/dP is −85.8 meV per GPa.", "The remaining notes are on the crystal's structure and ground state.", "Learned potentials relaxed some other structures of this formula and put them higher, and DFT didn't calculate them, so one may still be lower."]}, "run_times": {"this_property": ["r²SCAN+rVV10 relaxation in a fixed cell, 7 runs (14 atoms, 96 k-points): from 11 s (2 steps) to 32 s (7 steps) on 16 vCPUs (AMD EPYC), summing to 2.5 min.", "r²SCAN+rVV10 single point with band energies, 3 runs (14 atoms): from 9 s (30 k-points, bands at 52 k-points) to 12 s (3×3×3 k-mesh, bands at 51 k-points) on 16 vCPUs (AMD EPYC), summing to 30 s.", "Together these used 48 vCPU-minutes."]}}